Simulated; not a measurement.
{"material": "amorphous Zn₀.₉Zr₀.₁O₁.₁ on 4H-SiC", "family": "amorphous insulators on GaN and silicon carbide", "design": {"channel": "4H-SiC", "host": "Zn", "guest": "Zr", "share": 0.1, "nitrogen": 0}, "what": "band alignment of amorphous Zn₀.₉Zr₀.₁O₁.₁ on 4H-SiC(0001)", "method": "The line-up is the mean of 10 stacks in r²SCAN, and the insulator's edges are the median of 6 vibrating cells in dielectric-dependent PBE0. All were quenched with the learned potential PET-MAD. The channel's edges are HSE06's, with spin–orbit coupling. The code is our DFT code, but for the channel's lattice and spin–orbit shift and the permittivity, which are VASP's. The interfaces are abrupt, with no interlayer. A stack has a gap if r²SCAN gives it over 0.3 eV at its one k-point. The others are averaged in, and the barriers are unsound if they are the majority. The optical permittivity is from r²SCAN in VASP.", "check_against_measurements": {"summary": "Barriers for holes were compared with 18 photoemission values from three groups, mostly of simple oxides on GaN. A change of insulator within one group's values was 0.63 eV off, against 1.03 eV for predicting no change, but among the metal oxides alone it was hardly better than predicting no change. Barriers for electrons failed the same check (1.6 eV off, no better than no change), and oxynitrides, the interface's own dipole and the other properties are unchecked.", "properties": {"barrier for holes": {"bar": "missed, with an error in a change of 0.63 eV, where 0.5 was allowed and predicting no change gives 1.03", "least_change_taken_as_resolved": "0.65 eV"}}, "failed": {"barrier for electrons": "an error in a change of 1.63 eV, against a bar of 0.50 and 1.60 for predicting no change"}}, "known_limit": "Against 12 measured cases on GaN and SiC, ten of this method's conduction edges were within about 0.8 eV, as often high as low. MgO's was about 3 eV too low, and that of an oxide of Al and Ti 1.5 eV too high. So a change in the barrier for electrons between insulators was no better than predicting none.", "caveats": ["By our own rule, a cell is partly crystallised if its cations' strongest Bragg peak is over half a perfect crystal's. Glassy ones have 0.15 to 0.4 of it, and some lie between.", "The hybrid's gaps of these glasses can miss those of real films by about 2 eV either way. Silica's is 9.9 eV against a measured 8.9 (Afanas'ev and Stesmans, 2000), and MgO's barriers on GaN are 2.3 eV for holes and 0.1 for electrons, against a measured 1.2 and 2.8 (Supardan and colleagues, 2019)."], "percent_of_stacks_with_a_gap": 100.0, "channel_gap_ev": 3.137, "values": {"electron_barrier_ev": -1.522, "hole_barrier_ev": 1.702, "insulator_gap_ev": 3.317, "density_g_cm3": 5.505, "optical_permittivity": 4.251}, "standard_errors_of_sampling": {"electron_barrier_ev": 0.099, "hole_barrier_ev": 0.096, "insulator_gap_ev": 0.049, "density_g_cm3": 0.037, "optical_permittivity": 0.032}, "partly_crystallised_but_counted_with_the_rest": {"stacks": "0 of 10", "cells_of_the_glass": "0 of 6"}, "definitions": "The barrier for holes is the channel's valence edge less the insulator's, and that for electrons is the insulator's conduction edge less the channel's. By our own rule, the glass's valence edge passes over one filled level for every 20 anions, which in oxides usually puts it 0.2 to 0.7 eV under the highest, and with nitrogen can put it further. Its conduction edge passes over up to as many empty levels that are spread over fewer than ten atoms.", "run_times": ["r²SCAN and HSE06 on the channel's crystal in our DFT code (8 atoms): 8 s on 16 vCPUs (Intel Xeon).", "melt, quench and vibrations of the glass with PET-MAD, 6 runs (134 atoms): 2,871 to 3,085 s each on 4 vCPUs (AMD EPYC).", "r²SCAN relaxation of the glass in our DFT code, 6 runs (134 atoms): 192 to 820 s each on 16 vCPUs (AMD EPYC, Intel Xeon).", "levels of the glass in our DFT code, once with HSE06 and twice with dielectric-dependent PBE0, 6 runs (134 atoms): 472 to 1,155 s each on 16 vCPUs (AMD EPYC, Intel Xeon).", "melt and quench of the insulator on the channel with PET-MAD, 10 runs (306 atoms): 1,119 to 6,105 s each on 16 vCPUs (AMD EPYC, Intel Xeon).", "r²SCAN relaxation of the stack in our DFT code, 10 runs (402 atoms): 207 to 806 s each on 16 vCPUs (AMD EPYC, Intel Xeon)."]}